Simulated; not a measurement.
{"formula": "YbMgNi4", "space_group": "F-43m", "property": "Bader charges", "method": {"name": "r²SCAN, with Bader's analysis of the density", "program": "our DFT code", "known_error": "In our tests on over 100 crystals, our DFT code's and VASP's mean charges of an element differed by 0.01 e in the median, and by about 0.3 e at most, in perchlorates, where our DFT code's match a calculation with all the electrons."}, "notes": ["A Bader charge is not an oxidation state: in a salt it's usually smaller, and in an alloy it also counts how the atoms share the space.", "Our own script averages the atoms' charges, and gives any maximum of the density on a bond between two like atoms of a non-metal or metalloid to those atoms.", "Electrons between the atoms, as in an electride, count as an atom's unless the density has a maximum there.", "The values leave out spin–orbit coupling.", "The remaining notes are on the crystal's structure and ground state.", "r²SCAN binds trivalent Yb too weakly, by about 0.6 eV for each Yb atom beyond its usual error, and divalent YbCl₂ by 0.4, in our tests against measurement. It also puts Yb's filled 4f levels too high, which narrows the gap of a compound of divalent Yb or closes it."], "caution": "The crystal's structure or ground state is in some doubt; see the notes after the results.", "values": {"mean_charges_e": {"Yb": 1.27, "Mg": 1.55, "Ni": -0.7}, "mean_basin_volumes_Å3": {"Yb": 14.5, "Mg": 5.9, "Ni": 15.5}}, "structure": {"cell": {"a": 6.908}, "sites": [["Yb", "4a", 0, 0, 0], ["Mg", "4c", 0.25, 0.25, 0.25], ["Ni", "16e", 0.6242, 0.6242, 0.6242]], "relaxed_in": "r²SCAN", "starting_structure": "a calculated one from the Alexandria database"}, "ground_state": {"method": "r²SCAN", "program": "our DFT code", "energy_above_hull_meV_per_atom": 0, "magnetic_order": "ferromagnetic", "kind_of_order_is_decided_in_this_method": false}, "notes_on_the_results": {"notes": ["The remaining notes are on the crystal's structure and ground state.", "The magnetic order is undecided, since the lowest states are too close to rank with confidence. DFT often gives a metal weak moments that the real one lacks, so this one's may not be real.", "Spin–orbit coupling takes the ground state's density of states at the Fermi level from 1.14 to 1.59 per eV per atom. So large a change may come from a sharp peak, and is then unreliable."]}, "run_times": {"this_property": ["Our DFT code, r²SCAN single point with Bader charges (6 atoms, 10×10×10 k-mesh, spin-polarised): 98 s on 4 vCPUs (Intel Xeon)."]}}